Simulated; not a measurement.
{"formula": "NaHgF4", "space_group": "C2/m", "property": "effective masses", "method": {"name": "r²SCAN without spin–orbit coupling or phonons, as the bare bands' conductivity masses, averaged over each edge's carriers at 300 K", "program": "The DFT code and BoltzTraP2 26.3.1"}, "notes": ["A carrier's mass is the harmonic mean over directions.", "The distance to the next band is the least at one k-point, among the states within 0.1 eV of the edge.", "Spin–orbit coupling on its heavy atoms can change the masses markedly.", "The moments are held in their order, which a real crystal may have lost at 300 K. Another order, even of nearly the same energy, can halve or double a heavy mass.", "Values are capped at 50 mₑ. A heavier mass is only rough, and the interpolation's noise can make it far too light.", "The remaining notes are on the crystal's structure and ground state.", "r²SCAN can choose the wrong magnetic order, or give one to a crystal that really has none."], "caution": "Some of these results are doubtful; see the notes after them.", "structure": {"cell": {"a": 6.463, "b": 4.462, "c": 6.455, "beta": 114.85}, "sites": [["Na", "2a", 0, 0, 0], ["Hg", "2d", 0, 0.5, 0.5], ["F", "4i", 0.1464, 0, 0.3955], ["F", "4i", 0.4005, 0, 0.1509]], "relaxed_in": "r²SCAN", "starting_structure": "a calculated one from the Alexandria database"}, "values": {"electron_mass_mₑ": 6.8, "electron_masses_by_direction_mₑ": {"along a": 2.5, "along b": 28, "normal to the ab plane": "over 50"}, "electron_density_of_states_mass_mₑ": 11, "effective_density_of_conduction_states_at_300_K_per_cm3": 9.6e+20, "distance_to_the_next_conduction_band_of_its_spin_eV": 3.05, "hole_mass_mₑ": 15, "hole_masses_by_direction_mₑ": {"along a": 5.9, "along b": 41, "normal to the ab plane": "over 50"}, "hole_density_of_states_mass_mₑ": 19, "effective_density_of_valence_states_at_300_K_per_cm3": 2.1e+21, "distance_to_the_next_valence_band_of_its_spin_eV": 0.62}, "ground_state": {"method": "r²SCAN", "program": "dft", "energy_above_hull_meV_per_atom": 34, "magnetic_order": "antiferromagnetic", "kind_of_order_is_decided_in_this_method": false}, "notes_on_the_results": {"notes": ["Electrons: 2.47 mₑ along a, 28.4 along b and 1700 normal to the ab plane, with a harmonic mean of 6.80. Their density-of-states mass, with all bands and valleys, is 11.4 mₑ. At the edge's own wavevector, the next band of its spin lies 3.63 eV higher. Among the states within 0.1 eV of the edge, that vertical distance falls to about 3.05 eV.", "Holes: 5.86 mₑ along a, 41.4 along b and 110 normal to the ab plane, with a harmonic mean of 14.7. Their density-of-states mass, with all bands and valleys, is 19.1 mₑ. At the edge's own wavevector, the next band of its spin lies 0.65 eV lower. Among the states within 0.1 eV of the edge, that vertical distance falls to about 0.62 eV.", "The gap of these bands, 0.86 eV, is well under HSE06's, 2.14, so their edges may be other states than the real ones, or have other shapes.", "The magnetic cell is twice as large as the crystal's primitive cell. That folds the bands, so the next band can be the same one, brought from another wavevector.", "The remaining notes are on the crystal's structure and ground state.", "The crystal lies 34 meV per atom above another structure of this formula, one built by analogy with a form of RbHgF₄, in space group I4/mcm.", "The magnetic order is undecided, since the lowest states are too close to rank with confidence.", "The gap depends on the order: in r²SCAN and on the same k-points, another state, with a net moment of 1.0 μB per formula unit, has a gap that is 0.12 eV narrower.", "At its size, the gap in r²SCAN is typically 20 to 40% too narrow, by our tests, and can be under half the real one."], "on_the_method": {"known_error": "We have no test on magnets or on bands as narrow as its electrons' and holes', whose masses depend strongly on the functional, and whose real carriers often hop as small polarons."}}, "run_times": {"this_property": ["r²SCAN single point with band energies, 5 runs (12 atoms, 240 k-points, spin-polarised): from 11 s (bands at 95 k-points) to 24 s (bands at 320 k-points) on 16 vCPUs, summing to 85 s.", "BoltzTraP2, band interpolation and Boltzmann transport (12 atoms, 4 bands, 356 irreducible k-points): 4 s on 4 vCPUs (AMD EPYC).", "Together these used 23 vCPU-minutes."]}}